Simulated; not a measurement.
{"formula": "Pd4Pt5Ge4", "space_group": "I4/m", "property": "orbital make-up of the electronic states", "method": {"name": "r²SCAN, with Löwdin's projections of the states", "program": "our DFT code", "known_error": "In our tests on 61 crystals, our DFT code and VASP agreed within 0.05 eV on a centre and 1 point on a share nine times in ten, but another choice of orbitals often changes a share by 10 to 60% of itself, and typically moves a centre by 0.1 eV, or by 0.3 for an early metal's d and 0.7 for a metal's p."}, "notes": ["Our DFT code projects the states on free atoms' orbitals, made orthogonal by Löwdin's method, and our own script averages over energy, so counts and shares are approximate.", "A shell's centre is the mean energy of the middle 80% of its filled states, over all its element's atoms, and its marks are the means around their 10% and 90% points. Its count includes its share of the bonds, so a formally empty shell has one too.", "Energies are from the Fermi level, and states are counted down to −12 eV, or −17 for Ge 4s and Ge 4p. A shell may have gaps between its marks, so its centre is a mean and needn't be a level. Weight in a distant band can pull a mark far out, and the centre too.", "Densities of states are of both spins, and are converged to about 5%, except beside narrow peaks and in dips. Those at the Fermi level are averaged over about 0.1 eV, so beside a steep edge they take in its tail.", "The rest of the states lies in shells that aren't named, such as most elements' outer s, or in no orbital, as between the atoms. Most metals' empty p shells aren't projected on, so their neighbours' counts and shares take in part of that weight.", "These states are calculated without spin–orbit coupling, which would split Pt 5d."], "structure": {"cell": {"a": 9.804, "c": 4.093}, "sites": [["Pd", "8h", 0.1025, 0.3902, 0], ["Pt", "2a", 0, 0, 0], ["Pt", "8h", 0.3175, 0.61, 0], ["Ge", "8h", 0.1025, 0.7562, 0]], "relaxed_in": "r²SCAN", "starting_structure": "a calculated one from the Alexandria database"}, "values": {"filled_shells": {"Pd 4d": {"electrons_per_atom": 9.3, "centre_eV": -3.35, "lower_mark_eV": -5.6, "upper_mark_eV": -1.5}, "Pt 5d": {"electrons_per_atom": 9.0, "centre_eV": -3.69, "lower_mark_eV": -6.1, "upper_mark_eV": -1.4}, "Ge 4s": {"electrons_per_atom": 1.4, "centre_eV": -9.92, "lower_mark_eV": -11.6, "upper_mark_eV": -3.0}, "Ge 4p": {"electrons_per_atom": 2.7, "centre_eV": -5.04, "lower_mark_eV": -7.3, "upper_mark_eV": -1.2}}, "states_at_the_fermi_level_per_eV_per_atom": 0.37, "mean_states_per_eV_per_atom_in_ranges_from_the_fermi_level": {"−1.5 to 0 eV": 0.54, "−0.3 to 0 eV": 0.36, "0 to 0.3 eV": 0.36, "0 to 1.5 eV": 0.36}, "shares_at_the_fermi_level_percent": {"Pt 5d": 36, "Ge 4p": 25, "Pd 4d": 21, "Ge 4s": 7, "the rest": 11}, "states_at_the_fermi_level_per_eV_per_atom_of_its_element": {"Pd 4d": 0.26, "Pt 5d": 0.35, "Ge 4s": 0.084, "Ge 4p": 0.3}}, "ground_state": {"method": "r²SCAN", "program": "our DFT code", "energy_above_hull_meV_per_atom": 94, "magnetic_order": "none"}, "notes_on_the_results": {"notes": ["Within 1.5 eV of the Fermi level the density of states, per eV and atom and averaged over about 0.1 eV, is highest (0.89) at −1.35 eV. Within 1.5 eV of the Fermi level it is lowest (0.28) at +0.85 eV."]}, "run_times": {"this_property": ["Our DFT code, r²SCAN single point with density of states (13 atoms, 10×10×10 k-mesh, 17×17×17 k-mesh for the density of states): 2.1 min on 16 vCPUs (Intel Xeon)."]}}